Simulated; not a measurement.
{"material": "amorphous Ti₇₈Hf₁₆Zr₆ oxide", "family": "optical oxide films and glasses", "design": {"base": "Ti", "second": "Hf", "second_percent": 16, "third": "Zr", "third_percent": 6, "fourth": null, "fourth_percent": 0}, "nominal_atomic_percent": {"Hf": 5.33, "O": 66.67, "Ti": 26.0, "Zr": 2.0}, "method": "One cell of this glass, which learned potentials quenched from the melt and DFT then relaxed. One cell's values scatter about the glass's. Springs kept the hot anions from pairing. So fast a quench leaves more disorder than a real glass has, and the composition may really crystallise or unmix. VASP then calculated the cells in r²SCAN+rVV10 at one k-point, without spin. A cell counts as relaxed if no force is over 0.15 eV/Å. A learned potential proposes how the ions follow a strain or a field, and directions in which it slides are pinned. That can leave one cell's modulus a fifth too high. The moduli are Voigt's averages, an upper bound. Neighbours are counted within 1.32 times the cation's usual distance to its three nearest anions, and their means are over the cations. The mean bond length averages each kind of bond's median. The formation energy is from the elements' crystals and molecules, whose runs had their own cutoff and k-meshes, with no correction. The electrons' responses are plain r²SCAN's. The spectrum is of independent electrons on a finer mesh, with the empty bands raised by HSE06's shift. Tauc's line is fitted where α is 30,000 to 200,000 per cm, and no gap is given where it ends well below the cells' lowest transitions. The index is at 633 nm, from ε∞ in a finite field, with that spectrum's dispersion.", "check_against_measurements": {"summary": "Against measurements on dense films and bulk glasses of oxides and oxynitrides, this method's mean error, and its root-mean-square error in a change, were: density 1% low and 5% (45 cases); Young's modulus 18% low and 21% (29 cases); index 1% high and 3% (34 cases); dielectric constant κ 3% low and 37% (76 cases); Tauc gap 13% low and 23% (31 cases, and 1 with no value). Over amorphous materials of all sorts, they were 1% high and 2% for 50 bond lengths, and 1% high and 13% for 53 coordination numbers. No formation energy or thermal conductivity was compared.", "properties": {"density": {"bar": "met", "least_change_taken_as_resolved": "12%"}, "Young's modulus": {"bar": "missed, with an error in a change of 21% (23% among films), against a bar of 11% and 64% for predicting no change", "least_change_taken_as_resolved": "26%"}, "refractive index": {"bar": "missed, with an error in a change of 4.1% among films, against a bar of 3.5% and 19% for predicting no change", "least_change_taken_as_resolved": "7%"}, "dielectric constant κ": {"bar": "missed, with an error in a change of 37% (45% among films), against a bar of 15% and 90% for predicting no change", "least_change_taken_as_resolved": "57%"}, "Tauc gap": {"bar": "missed, with an error in a change of 23%, against a bar of 9% and 39% for predicting no change", "least_change_taken_as_resolved": "26%"}, "mean bond length": {"bar": "missed, with an error in a change of 2.7% among films, against a bar of 2% and 22% for predicting no change", "least_change_taken_as_resolved": "4%"}, "mean coordination number": {"bar": "missed, with an error in a change of 13% (15% among films), against a bar of 10% and 69% for predicting no change", "least_change_taken_as_resolved": "17%"}}}, "atoms_in_the_cell": {"Hf": 5, "O": 66, "Ti": 26, "Zr": 2}, "density_g_per_cm3": 5.178, "youngs_modulus_gpa": 164.324, "mean_coordination": 6.061, "mean_bond_length_angstrom": 1.999, "formation_energy_ev_per_atom": -3.407, "static_dielectric_constant": 33.717, "refractive_index": 2.429, "tauc_gap_ev": 3.954, "bulk_modulus_gpa": 150.8, "shear_modulus_gpa": 62.32, "electronic_dielectric_constant": 5.559, "hse06_gap_between_levels_at_gamma_ev": 4.054, "failures": [], "structure_from_the_learned_potential": {"cubic_cell_side_angstrom": 10.27, "positions_angstrom": {"Hf": [[2.708, 0.879, 0.781], [10.24, 2.54, 8.661], [4.958, 9.184, 9.255], [9.811, 7.53, 1.942], [4.629, 5.8, 9.644]], "O": [[8.423, 1.242, 2.361], [2.936, 4.792, 3.34], [6.18, 8.084, 2.522], [6.115, 7.384, 9.564], [7.615, 2.218, 4.891], [0.375, 1.291, 6.993], [5.913, 0.424, 2.978], [0.714, 7.324, 0.136], [4.001, 9.405, 0.986], [7.07, 1.217, 8.929], [9.786, 3.442, 3.871], [4.67, 2.196, 4.45], [3.098, 2.736, 1.517], [3.597, 7.627, 9.545], [6.355, 4.366, 5.787], [1.729, 0.231, 5.229], [8.758, 7.646, 3.729], [4.935, 6.388, 4.237], [4.283, 0.963, 9.598], [5.64, 5.897, 1.208], [8.834, 5.355, 5.472], [6.737, 4.317, 9.687], [2.998, 5.788, 0.927], [5.16, 4.004, 2.674], [4.312, 3.758, 10.016], [4.284, 9.083, 4.774], [0.26, 4.514, 9.551], [1.144, 5.421, 5.331], [1.121, 9.142, 7.494], [8.235, 5.921, 8.095], [4.129, 9.296, 7.371], [9.16, 2.523, 0.223], [8.459, 3.131, 7.619], [8.043, 3.814, 2.289], [3.487, 7.625, 2.497], [0.878, 3.967, 1.709], [8.643, 9.026, 1.239], [3.716, 4.292, 6.123], [1.195, 3.555, 7.185], [9.026, 8.13, 8.887], [3.251, 6.738, 6.498], [9.757, 0.447, 9.349], [5.843, 0.913, 6.311], [6.407, 7.285, 6.007], [6.502, 9.579, 0.278], [3.337, 1.789, 6.881], [7.198, 5.656, 3.558], [8.488, 6.508, 0.738], [6.57, 9.08, 7.791], [3.049, 0.443, 2.844], [0.764, 1.228, 1.995], [0.3, 6.115, 3.18], [0.962, 8.189, 5.078], [9.079, 8.065, 6.26], [1.738, 2.321, 9.738], [7.025, 9.35, 4.757], [5.463, 5.625, 7.801], [0.637, 6.382, 7.749], [6.368, 2.234, 0.889], [1.816, 9.549, 10.172], [1.973, 2.77, 4.335], [1.14, 8.789, 2.323], [9.66, 0.083, 4.262], [2.739, 5.055, 8.806], [5.822, 2.923, 7.738], [8.52, 0.252, 6.701]], "Ti": [[7.824, 7.721, 7.516], [7.055, 7.796, 0.836], [2.005, 5.297, 7.131], [1.779, 2.09, 6.083], [4.63, 9.52, 2.877], [5.463, 2.377, 9.555], [4.744, 2.688, 6.16], [9.839, 6.152, 9.229], [4.939, 5.722, 5.961], [7.937, 4.221, 4.432], [5.708, 9.38, 6.105], [2.605, 7.874, 0.861], [10.134, 9.86, 6.02], [7.645, 0.708, 3.927], [2.207, 4.025, 0.179], [7.429, 1.559, 7.162], [10.017, 6.76, 5.014], [9.712, 2.789, 1.967], [7.034, 4.489, 7.893], [1.13, 0.044, 3.332], [3.601, 3.006, 3.259], [4.247, 5.893, 2.582], [6.92, 7.358, 4.108], [0.35, 9.134, 9.129], [1.052, 4.491, 3.724], [6.517, 4.054, 1.414]], "Zr": [[2.7, 8.652, 6.091], [8.059, 0.632, 0.432]]}}, "structure_relaxed_by_dft": {"cubic_cell_side_angstrom": 10.268, "positions_angstrom": {"Hf": [[2.697, 0.887, 0.769], [10.237, 2.542, 8.657], [4.958, 9.195, 9.268], [9.81, 7.531, 1.943], [4.647, 5.781, 9.63]], "O": [[8.416, 1.246, 2.37], [2.953, 4.786, 3.376], [6.197, 8.088, 2.529], [6.137, 7.374, 9.525], [7.617, 2.223, 4.89], [0.357, 1.3, 6.983], [5.919, 0.416, 2.964], [0.726, 7.302, 0.156], [3.996, 9.423, 0.978], [7.047, 1.208, 8.94], [9.799, 3.45, 3.881], [4.707, 2.23, 4.435], [3.089, 2.732, 1.514], [3.623, 7.617, 9.565], [6.363, 4.383, 5.808], [1.72, 0.218, 5.229], [8.757, 7.629, 3.732], [4.957, 6.39, 4.228], [4.286, 0.972, 9.593], [5.653, 5.931, 1.201], [8.815, 5.363, 5.492], [6.678, 4.321, 9.668], [3.01, 5.764, 0.941], [5.144, 4.017, 2.621], [4.266, 3.746, 9.988], [4.273, 9.095, 4.777], [0.287, 4.509, 9.546], [1.132, 5.417, 5.337], [1.099, 9.16, 7.506], [8.235, 5.9, 8.121], [4.14, 9.277, 7.381], [9.168, 2.527, 0.229], [8.446, 3.117, 7.636], [8.054, 3.794, 2.302], [3.509, 7.631, 2.484], [0.886, 3.96, 1.722], [8.653, 9.029, 1.246], [3.716, 4.287, 6.144], [1.205, 3.55, 7.182], [9.029, 8.112, 8.902], [3.249, 6.743, 6.473], [9.731, 0.457, 9.335], [5.839, 0.907, 6.296], [6.384, 7.303, 6.016], [6.503, 9.559, 0.284], [3.319, 1.76, 6.861], [7.204, 5.633, 3.544], [8.477, 6.5, 0.763], [6.591, 9.107, 7.797], [3.051, 0.458, 2.845], [0.761, 1.216, 1.98], [0.319, 6.132, 3.189], [0.945, 8.183, 5.105], [9.055, 8.062, 6.288], [1.74, 2.314, 9.726], [7.021, 9.335, 4.756], [5.463, 5.638, 7.785], [0.64, 6.392, 7.734], [6.375, 2.258, 0.897], [1.812, 9.538, 10.173], [1.971, 2.763, 4.322], [1.155, 8.779, 2.336], [9.661, 0.079, 4.259], [2.743, 5.086, 8.795], [5.81, 2.92, 7.73], [8.508, 0.261, 6.674]], "Ti": [[7.793, 7.706, 7.551], [7.048, 7.766, 0.83], [2.024, 5.293, 7.102], [1.754, 2.092, 6.069], [4.619, 9.524, 2.871], [5.464, 2.387, 9.56], [4.729, 2.656, 6.165], [9.868, 6.152, 9.202], [4.916, 5.731, 5.955], [7.945, 4.211, 4.428], [5.707, 9.358, 6.107], [2.602, 7.871, 0.857], [10.11, 9.843, 6.022], [7.649, 0.699, 3.938], [2.219, 4.03, 0.155], [7.409, 1.543, 7.177], [10.004, 6.76, 5.029], [9.718, 2.78, 1.969], [7.03, 4.49, 7.841], [1.137, 0.043, 3.328], [3.605, 2.996, 3.247], [4.247, 5.887, 2.572], [6.912, 7.353, 4.106], [0.334, 9.146, 9.142], [1.06, 4.502, 3.704], [6.543, 4.085, 1.404]], "Zr": [[2.691, 8.679, 6.095], [8.045, 0.627, 0.449]]}}, "run_times": ["melt and quench on the learned potential PET-MAD-S 1.6 (with VASP's single points, to correct its pressure), 6 runs (99 to 102 atoms): 6,314 to 12,622 s each on 4 vCPUs (AMD EPYC).", "r²SCAN+rVV10 relaxation in VASP, 6 runs (99 to 102 atoms): 418 to 2,567 s each on 16 vCPUs (AMD EPYC, Intel Xeon).", "r²SCAN response to a field in VASP, 4 runs (99 to 102 atoms): 924 to 2,226 s each on 16 vCPUs (AMD EPYC, Intel Xeon).", "r²SCAN+rVV10 force constants in VASP, 4 runs (99 to 102 atoms): 579 to 912 s each on 16 vCPUs (AMD EPYC, Intel Xeon).", "r²SCAN+rVV10 elastic constants in VASP, 6 runs (99 to 102 atoms): 1,391 to 4,334 s each on 16 vCPUs (AMD EPYC, Intel Xeon).", "HSE06 levels in VASP, 4 runs (99 to 102 atoms): 203 to 434 s each on 16 vCPUs (AMD EPYC, Intel Xeon).", "r²SCAN optical spectrum in VASP, 4 runs (99 to 102 atoms): 825 to 1,357 s each on 16 vCPUs (AMD EPYC, Intel Xeon)."]}